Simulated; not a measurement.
{"formula": "Sc5Sb2", "space_group": "Cmcm", "property": "Mössbauer parameters", "of": {"nucleus": "121Sb"}, "method": {"name": "r²SCAN", "program": "dft", "known_error": "In our tests its isomer shifts missed 16 measured ones by 0.5 mm/s on average, and its quadrupole couplings missed 83 measured ones of various elements, three of them Sb's, by 10% in the median."}, "notes": ["The parameters are for atoms at rest. Velocities are for the γ ray of 37.13 keV. The coupling is eQVzz, for the ground level's tabulated quadrupole moment Q of −543 mb (Stone, IAEA, INDC(NDS)-0833, 2021). A site's number counts its element's sites in the structure's order.", "The hyperfine field rests on the calculated magnetic order, leaves out its orbital and dipolar parts, and isn't given as a value. At Sb in Pd₂MnSb it was 15% too large (Phys. Rev. C 13, OSTI 7362589).", "The isomer shift is against InSb, from the density at the nucleus by a straight line that is fitted to the measured shifts of 16 sites. In our tests that line put InSb itself at +0.47 mm/s, and not at zero. How well it ranks similar crystals hasn't been tested.", "Spin–orbit coupling is left out, which can move the gradients at and beside Sb. In our tests it moved some heavy elements' by next to nothing, and Bi's in Bi₂Se₃ by over half.", "The gradients are those of the magnetic state, whose order, uneven filling of the orbitals or slight distortion can give a site a gradient or an asymmetry that the structure's symmetry forbids."], "caution": "The crystal's structure or ground state is in some doubt; see the notes after the results.", "structure": {"cell": {"a": 4.254, "b": 36.491, "c": 4.233}, "sites": [["Sc", "4c", 0, 0.0343, 0.25], ["Sc", "4c", 0, 0.2499, 0.25], ["Sc", "4c", 0, 0.4645, 0.25], ["Sc", "4c", 0, 0.6099, 0.25], ["Sc", "4c", 0, 0.8238, 0.25], ["Sb", "4c", 0, 0.6901, 0.25], ["Sb", "4c", 0, 0.9046, 0.25]], "relaxed_in": "r²SCAN", "starting_structure": "a calculated one from the Alexandria database"}, "values": {"sites": {"Sb1": {"isomer_shift_mm_per_s": 2.06, "quadrupole_coupling_mm_per_s": 0.59, "Vzz_1e21_V_per_m2": -1.35, "asymmetry": 0.19, "Vzz_axis": "along b (towards a neighbouring Sc)", "contact_hyperfine_field_T": null}, "Sb2": {"isomer_shift_mm_per_s": 2.0, "quadrupole_coupling_mm_per_s": 0.61, "Vzz_1e21_V_per_m2": -1.39, "asymmetry": 0.1, "Vzz_axis": "along b (towards a neighbouring Sc)", "contact_hyperfine_field_T": null}}, "mean_isomer_shift_mm_per_s": 2.03}, "ground_state": {"method": "r²SCAN", "program": "dft", "energy_above_hull_meV_per_atom": 22, "magnetic_order": "ferrimagnetic", "kind_of_order_is_decided_in_this_method": false}, "notes_on_the_results": {"notes": ["At Sb1 the calculation gives a contact hyperfine field of +1.3 T, counted as positive along the crystal's net spin moment.", "At Sb2 the calculation gives a contact hyperfine field of −4.5 T, counted as positive along the crystal's net spin moment.", "By Löwdin's projections, Sb1's valence shell holds 1.56 s and 4.12 p electrons, of which the p orbital along the axis of Vzz holds 1.39 electrons, and the two across it 1.37 each on average; Sb2's valence shell holds 1.57 s and 4.14 p electrons, of which the p orbital along the axis of Vzz holds 1.40 electrons, and the two across it 1.37 each on average. These counts move charge from anions to cations, so they compare only between sites with like neighbours, and to about 0.03 electron. In our tests an imbalance of under 0.2 electron followed the gradient poorly. In a few test crystals an s electron was worth about −19 mm/s of shift, and a p electron +1.", "The remaining notes are on the crystal's structure and ground state.", "The magnetic order is undecided, since the lowest states are too close to rank with confidence. DFT often gives a metal weak moments that the real one lacks, so this one's may not be real."]}, "run_times": {"this_property": ["r²SCAN single point with electric field gradients, 2 runs (14 atoms, spin-polarised): 44 s (256 k-points) and 76 s (675 k-points) on 16 vCPUs (AMD EPYC).", "r²SCAN single point (14 atoms, 256 k-points, spin-polarised): 54 s on 16 vCPUs (AMD EPYC).", "Together these used 46 vCPU-minutes."]}}